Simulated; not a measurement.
{"formula": "Mg2CdO3", "space_group": "P-3m1", "property": "Seebeck coefficient against doping and temperature", "of": {"carriers": "electrons"}, "method": {"name": "Boltzmann equation at a constant relaxation time, on r²SCAN's bands with spin–orbit coupling", "program": "The DFT code and BoltzTraP2 26.3.1", "known_error": "In our only tests with gaps over 1 eV in r²SCAN, on three oxides and TiCoSb, whose gaps reach 2.2 eV, it fell short of all 14 measured coefficients, typically by a third."}, "notes": ["BoltzTraP2 interpolated the bands from 360 k-points that symmetry leaves distinct, and misses further points near the edges by about 2 meV.", "Each mass is that of one parabolic band with as many electrons and the same conductivity or Seebeck coefficient.", "The values without an axis are for grains of all orientations side by side.", "While one sign of carrier conducts, the coefficient depends on how the relaxation time changes with energy, and not on its length. The second set of values has scattering in proportion to the density of states, which in doped crystals missed measurements by more, nearly always falling short, and sometimes had the wrong sign.", "The highest power factor is sought among the dopings of 10¹⁷ to 10²¹ per cm³ that give the coefficient the carriers' own sign, and leave the Fermi level within 0.5 eV of the gap.", "Doping only moves the Fermi level in the static crystal's bands, which is crude at 10²¹ per cm³. Phonon drag and polarons are left out, and whether the crystal can be so doped or so heated isn't calculated.", "The remaining notes are on the crystal's structure and ground state.", "The gap in r²SCAN is typically 20 to 30% too narrow, by our tests."], "caution": "Some of these results are doubtful; see the notes after them.", "structure": {"cell": {"a": 3.08, "c": 7.702}, "sites": [["Mg", "2d", "1/3", "2/3", 0.344], ["Cd", "1a", 0, 0, 0], ["O", "1b", 0, 0, 0.5], ["O", "2d", "1/3", "2/3", 0.8055]], "relaxed_in": "r²SCAN", "starting_structure": "a calculated one from the Open Quantum Materials Database"}, "values": {"net_doping_per_cm3": [1e+18, 1e+19, 1e+20, 1e+21], "seebeck_coefficient_microvolt_per_K": {"300 K": [-350, -166, -47, null], "600 K": [-441, -248, -91, null], "900 K": [-496, -300, -128, null]}, "seebeck_coefficient_with_scattering_by_density_of_states_microvolt_per_K": {"300 K": [-299, -124, -25, null], "600 K": [-388, -198, -53, null], "900 K": [-440, -246, -80, null]}, "seebeck_coefficient_by_axis_microvolt_per_K": {"a": {"300 K": [-350, -166, -48, null], "600 K": [-442, -249, -92, null], "900 K": [-497, -302, -130, null]}, "c": {"300 K": [-350, -165, -46, null], "600 K": [-440, -246, -89, null], "900 K": [-493, -298, -124, null]}}, "conductivity_over_relaxation_time_1e18_per_ohm_m_s": {"300 K": [0.084, 0.82, 7.3, null], "600 K": [0.079, 0.78, 7.1, null], "900 K": [0.075, 0.74, 6.8, null]}, "conductivity_over_relaxation_time_by_axis_1e18_per_ohm_m_s": {"a": {"300 K": [0.08, 0.79, 7.1, null], "600 K": [0.076, 0.76, 6.9, null], "900 K": [0.073, 0.72, 6.7, null]}, "c": {"300 K": [0.09, 0.88, 7.7, null], "600 K": [0.085, 0.84, 7.5, null], "900 K": [0.08, 0.79, 7.2, null]}}, "fermi_level_above_the_conduction_band_bottom_eV": {"300 K": [-0.04, 0.04, 0.22, null], "600 K": [-0.13, 0.0, 0.21, null], "900 K": [-0.25, -0.07, 0.19, null]}, "conductivity_mass_in_electron_masses": {"300 K": [0.34, 0.34, 0.39, null], "600 K": [0.36, 0.36, 0.4, null], "900 K": [0.38, 0.38, 0.41, null]}, "seebeck_mass_in_electron_masses": {"300 K": [0.33, 0.33, 0.34, null], "600 K": [0.33, 0.33, 0.35, null], "900 K": [0.34, 0.34, 0.35, null]}, "highest_power_factor_over_relaxation_time_1e10_W_per_m_K2_s": {"300 K": 2.3, "600 K": 6.3, "900 K": 11}, "doping_at_that_power_factor_per_cm3": {"300 K": 2e+19, "600 K": 5e+19, "900 K": 8e+19}, "seebeck_coefficient_at_that_power_factor_microvolt_per_K": {"300 K": -132, "600 K": -135, "900 K": -140}, "gap_of_these_bands_eV": 2.73}, "ground_state": {"method": "r²SCAN", "program": "dft", "energy_above_hull_meV_per_atom": 53, "magnetic_order": "none"}, "notes_on_the_results": {"notes": ["The bands have a gap of 2.73 eV, against a gap of 2.73 eV without spin–orbit coupling.", "Within 0.3 eV of their bottom, the conduction bands have minima at Γ (one valley).", "A null Seebeck coefficient at one doping is where the Fermi level would lie over 0.5 eV beyond the gap, which wasn't calculated."]}, "run_times": {"this_property": ["r²SCAN+SOC single point with band energies, 2 runs (6 atoms, 144 k-points): 11 s (bands at 74 k-points) and 14 s (bands at 69 k-points) on 4 vCPUs (AMD EPYC).", "r²SCAN+SOC single point with band energies (6 atoms, 144 k-points, bands at 253 k-points): 9 s on 16 vCPUs (AMD EPYC).", "BoltzTraP2, band interpolation and Boltzmann transport (6 atoms, 8 bands, 360 irreducible k-points): 12 s on 4 vCPUs (AMD EPYC).", "BoltzTraP2, band interpolation and search for valleys (6 atoms, 8 bands, 360 irreducible k-points): 6 s on 4 vCPUs (AMD EPYC).", "Together these used 5.3 vCPU-minutes."]}}